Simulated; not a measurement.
{"formula": "HgZnS2", "space_group": "Pmn2_1", "property": "lattice thermal conductivity", "of": {"temperature_K": 300}, "method": {"name": "the phonons' Boltzmann equation with three-phonon, four-phonon and isotope scattering, and wave-like tunnelling between branches, on forces from r²SCAN", "program": "The DFT code, phono3py 4.13 and FourPhonon 1.3, with our own scripts for the force constants", "known_error": "In our test of r²SCAN near 300 K on 44 crystals that are bonded in three dimensions, it lay typically 13% above single crystals' measured values and 50% above polycrystals', and one in ten was off by a factor of 2."}, "notes": ["Hg and Zn are ordered here on sites with like surroundings, over which a real sample may mix them at random. The conductivity is the ordered model's. Scattering by disorder is left out, so the disordered alloy's may be several times lower, above all where it mixes unlike masses.", "The conductivity is a mean over directions, for the perfect lattice as it is at 0 K, whether or not that survives to this temperature.", "The force constants were fitted to the forces in 178 randomly displaced supercells, with Born charges found by perturbation theory with r²SCAN.", "The strongest bonds set the cubic forces' share, which says little of a loosely held atom.", "The carriers' medians are weighted by the heat that each mode carries, and that of the free path needn't be the product of the other two. These medians follow whichever modes still carry the heat, so more scattering can raise them.", "Branches are counted from the lowest at each wavevector.", "The phonons' mesh has 1,309 wavevectors, and a listed mode's share of the heat is that of all its equivalent wavevectors together. The modes nearest Γ also stand for the longer waves that the mesh misses, so their shares, and those of the lowest frequencies, depend on the mesh. The four-phonon rates are sampled at random, so the lifetime and share of a mode that is scattered mostly that way can be far off.", "Tunnelling between branches is in the conductivity, and is left out of the shares of the heat and of the medians.", "Wavevectors q are in the reciprocal axes of the conventional cell.", "The values leave out spin–orbit coupling."], "caution": "Some of these results are doubtful; see the notes after them.", "values": {"conductivity_W_per_m_K": 1.3, "conductivity_by_axis_W_per_m_K": {"a": 1.8, "b": 0.93, "c": 1.3}, "isotopically_pure_conductivity_W_per_m_K": 1.4, "conductivity_in_100_nm_grains_W_per_m_K": 0.97, "conductivity_by_axis_within_one_100_nm_grain_W_per_m_K": {"a": 1.5, "b": 0.58, "c": 0.85}, "frequency_below_which_heat_is_carried_in_100_nm_grains_cm-1": {"50%": 71, "90%": 151}, "percent_of_heat_by_the_lowest_three_branches_in_100_nm_grains": 29, "lattice_thermal_diffusivity_mm2_per_s": 0.79, "isochoric_heat_capacity_MJ_per_m3_K": 1.7, "heat_carriers": {"median_free_path_nm": 13, "median_speed_km_per_s": 1.6, "median_lifetime_ps": 6.8, "percent_of_heat_capacity_that_carries_half_the_heat": 0.98}, "frequency_below_which_heat_is_carried_cm-1": {"50%": 38, "90%": 119}, "percent_of_heat_by_frequency_cm-1": {"0 to 20": 38, "20 to 40": 13, "40 to 60": 8, "60 to 80": 7, "80 to 100": 13, "100 to 120": 11, "120 to 140": 2, "140 to 160": 2, "160 to 180": 1, "over 180": 4}, "percent_of_heat_by_branch": {"1": 24, "2": 18, "3": 5, "4": 4, "5": 5, "6": 3, "7 to 24": 41}, "modes_that_carry_the_most_heat": [{"branch": 1, "at": "q = (1/17, 1/7, 1/11)", "equivalent_wavevectors": 8, "frequency_cm-1": 14, "speed_km_per_s": 1.4, "lifetime_ps": 110, "percent_of_heat": 3.9}, {"branch": 2, "at": "q = (0, 1/7, 0)", "equivalent_wavevectors": 2, "frequency_cm-1": 15, "speed_km_per_s": 2.4, "lifetime_ps": 110, "percent_of_heat": 3.9}, {"branch": 1, "at": "q = (0, 1/7, 1/11)", "equivalent_wavevectors": 4, "frequency_cm-1": 13, "speed_km_per_s": 1.5, "lifetime_ps": 170, "percent_of_heat": 3.8}, {"branch": 1, "at": "q = (1/17, 1/7, 0)", "equivalent_wavevectors": 4, "frequency_cm-1": 13, "speed_km_per_s": 1.9, "lifetime_ps": 100, "percent_of_heat": 3.4}, {"branch": 2, "at": "q = (0, 0, 1/11)", "equivalent_wavevectors": 2, "frequency_cm-1": 12, "speed_km_per_s": 2.0, "lifetime_ps": 160, "percent_of_heat": 3.1}, {"branch": 2, "at": "q = (1/17, 0, 0)", "equivalent_wavevectors": 2, "frequency_cm-1": 12, "speed_km_per_s": 2.4, "lifetime_ps": 120, "percent_of_heat": 3.1}, {"branch": 1, "at": "q = (1/17, 0, 1/11)", "equivalent_wavevectors": 4, "frequency_cm-1": 12, "speed_km_per_s": 1.9, "lifetime_ps": 85, "percent_of_heat": 2.7}, {"branch": 1, "at": "q = (0, 0, 1/11)", "equivalent_wavevectors": 2, "frequency_cm-1": 11, "speed_km_per_s": 2.0, "lifetime_ps": 120, "percent_of_heat": 2.5}], "heat_capacity_weighted_anharmonic_linewidth_percent_of_frequency": 3.7, "cubic_forces_at_classical_thermal_displacements_percent_of_harmonic": 24, "four_phonon_percent_of_heat_carrying_phonons_scattering": 31, "tunnelling_percent_of_conductivity": 8}, "structure": {"cell": {"a": 3.959, "b": 8.032, "c": 5.66}, "sites": [["Hg", "2a", 0, 0.1402, 0], ["Zn", "2a", 0, 0.6165, 0.0062], ["S", "2a", 0, 0.3956, 0.7342], ["S", "2a", 0, 0.8606, 0.7869]], "relaxed_in": "r²SCAN", "starting_structure": "a calculated one from the Alexandria database"}, "ground_state": {"method": "r²SCAN", "program": "dft", "energy_above_hull_meV_per_atom": 31, "magnetic_order": "none"}, "notes_on_the_results": {"notes": ["The conductivity would be 69% higher without four-phonon scattering, and 1% lower in the relaxation-time approximation. The rise without four-phonon scattering is more than those collisions' share suggests, partly since it rests on modes with little other scattering, which are sampled coarsely.", "Our own correction for the longest sound waves, which phono3py's mesh samples poorly, gives 12% of the conductivity.", "The grains' walls are taken to scatter every phonon. The conductivity in grains includes 0.11 W/(m K) of tunnelling, which was calculated again with the walls' scattering added to the modes' widths. The values by axis within one grain include tunnelling.", "Tunnelling isn't calculated again for the mean values without four-phonon scattering and with one isotope of each element, but is held at 0.11 W/(m K).", "By the fitted force constants, the lowest optical mode at Γ is 22 cm⁻¹, moving the atoms mostly along a, with 94% of its kinetic energy on Hg; and the lowest mode of the waves that double the cell, at q = (0, 1/2, 0), is 20 cm⁻¹, moving the atoms mostly along a, with 85% of its kinetic energy on Hg. Under 40 cm⁻¹ the fit can be off by tens of cm⁻¹, and can hide a weak instability. A mode can be low because its atoms are heavy, so these shares needn't show which atom is held most loosely.", "The fitted force constants give no imaginary phonon.", "Its harmonic spectrum, by frozen waves, leaves it unsettled whether any mode is imaginary.", "The remaining notes are on the crystal's structure and ground state.", "Without spin–orbit coupling, a narrow gap in r²SCAN of a compound of Sb, Te, Hg or Tl can be too wide as well as too narrow."]}, "run_times": {"this_property": ["Drawing of randomly displaced supercells: 2 s on 4 vCPUs (AMD EPYC).", "r²SCAN single point, 78 runs: from 5 s (40 atoms, 2×2×2 k-mesh) to 20 s (40 atoms, 3×3×3 k-mesh) on 16 vCPUs (AMD EPYC), summing to 13 min.", "r²SCAN single point, 104 runs: from 13 s (24 atoms, 12 k-points) to 30 s (32 atoms, 12 k-points) on 4 vCPUs (AMD EPYC), summing to 34 min.", "r²SCAN DFPT permittivity and Born charges with their ground state (8 atoms, 120 k-points, 350-point k-mesh for the density and further k-points of its own for the field's response): 74 s on 16 vCPUs (AMD EPYC).", "phono3py and FourPhonon, phonon Boltzmann transport with three-phonon scattering and randomly sampled four-phonon processes, after a fit of force constants to given forces (8 atoms, 1,309 three-phonon q-points): 5.9 min on 16 vCPUs (AMD EPYC).", "Together these used 7.7 vCPU-hours."]}}